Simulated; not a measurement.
{"formula": "Ni2Ru3Rh6", "space_group": "P-1", "property": "band gap", "method": {"name": "HSE06, without phonons or spin–orbit coupling", "program": "dft", "known_error": "In our tests HSE06 closed several narrow gaps, of up to 0.3 eV, and an optical one of 0.75 eV. A zero can also be false where the real crystal has a lower symmetry."}, "caution": "Some of these results are doubtful; see the notes after them.", "values": {"band_gap_eV": 0.0}, "structure": {"cell": {"a": 4.59, "b": 5.931, "c": 5.926, "alpha": 107.55, "beta": 105.12, "gamma": 97.27}, "sites": [["Ni", "2i", 0.3631, 0.271, 0.4502], ["Ru", "1a", 0, 0, 0], ["Ru", "2i", 0.4542, 0.0866, 0.8199], ["Rh", "2i", 0.0991, 0.8238, 0.3666], ["Rh", "2i", 0.1777, 0.6373, 0.7276], ["Rh", "2i", 0.2787, 0.4535, 0.0958]], "relaxed_in": "r²SCAN", "starting_structure": "a calculated one from the Alexandria database"}, "ground_state": {"method": "r²SCAN", "program": "dft", "energy_above_hull_meV_per_atom": 64, "band_gap_eV": 0.0, "magnetic_order": "antiferromagnetic", "kind_of_order_is_decided_in_this_method": false}, "notes_on_the_results": {"notes": ["The moments change markedly in HSE06: one on Ni is 1.29 μB, against 0.46 μB in r²SCAN.", "In a metal a hybrid usually overstates the moments of d electrons, so the larger moment needn't be the right one.", "The remaining notes are on the crystal's structure and ground state.", "The magnetic order is undecided, since the lowest states are too close to rank with confidence. DFT often gives a metal weak moments that the real one lacks, so this one's may not be real."]}, "run_times": {"this_property": ["HSE06 single point with band energies (22 atoms, 60 k-points, bands at 15 k-points, spin-polarised): 9.5 min on 32 vCPUs (Intel Xeon).", "HSE06 single point (22 atoms, 60 k-points, spin-polarised): 6.1 min on 32 vCPUs (Intel Xeon).", "Together these used 8.3 vCPU-hours."]}}